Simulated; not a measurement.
{"formula": "ZrV2O7", "space_group": "Pa-3", "property": "core-level shift in X-ray photoemission", "of": {"line": "Zr 3d", "reference": "zirconium, in space group 194"}, "method": {"name": "r²SCAN without spin–orbit coupling, with a core electron taken out of one atom in a supercell of 40 atoms, and the valence electrons relaxed (ΔSCF). Our own script subtracts the reference crystal's result", "program": "VASP 6.6.1, with our DFT code and pydefect 0.10.1 for a charged supercell's images", "known_error": "In our tests on 16 lines of oxides with a gap, 11 shifts were 0.4 to 1.5 eV above the measured ones, by 1.1 on average, and the others, which were Ti's and those of the narrow-gap Bi₂O₂Se, were up to 0.8 below them."}, "notes": ["The hole leaves the supercell charged. The screening part includes a correction of +0.59 eV for its periodic images, with the electrons' permittivity of 3.9 that our DFT code gives in r²SCAN.", "Counted from the valence band's top, as the known error's measurements of such crystals are too, a shift tells as much of that top as of the atom's charge. Counted from the Fermi level, as most spectra are, the line would lie higher by up to that top's real distance from the conduction band. The top is r²SCAN's, whose error differs between kinds of state, so a small shift between two crystals with unlike tops may be the functional's.", "A positive shift is a higher binding energy than the reference's. The initial-state part is from the level's depth in the ground state, and the screening part is positive where the hole is screened less well than in the reference. Satellites, vibrations and surfaces are left out.", "The level's depth is from the crystal's own cell, and the screening part from two runs of the supercell with the same settings, with the hole and without. There the hole's atom is a species of its own, and the others may have softer PAW files.", "The reference was calculated at its measured structure.", "The remaining notes are on the crystal's structure and ground state.", "In our tests on thirteen oxides of pentavalent V, the gap in r²SCAN was from 13% narrower than the measured one to 30% wider, and more often wider."], "structure": {"cell": {"a": 8.914}, "sites": [["Zr", "4a", 0, 0, 0], ["V", "8c", 0.3858, 0.3858, 0.3858], ["O", "4b", 0.5, 0.5, 0.5], ["O", "24d", 0.0635, 0.7051, 0.4082]], "relaxed_in": "r²SCAN", "starting_structure": "a calculated one from the Materials Project"}, "values": {"binding_energy_from_the_valence_band_top_eV": 179.55, "binding_energy_shift_eV": 0.75, "initial_state_part_eV": -1.49, "screening_part_eV": 2.24, "counted_from": "the valence band's top", "reference_counted_from": "the Fermi level"}, "ground_state": {"method": "r²SCAN", "program": "our DFT code", "energy_above_hull_meV_per_atom": 0, "magnetic_order": "none"}, "run_times": {"this_property": ["Our DFT code, r²SCAN DFPT permittivity and Born charges with their ground state (40 atoms, 32 k-points): 4.4 min on 16 vCPUs (Intel Xeon).", "pydefect, image-charge correction: 2 s on 4 vCPUs (Intel Xeon).", "Its runs, timed or not, include those on its reference."]}}